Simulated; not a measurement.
{"formula": "SrCaTeSe", "space_group": "R3m", "property": "point defect", "of": {"defect": "Se on Te's site"}, "method": {"name": "DD-RSH-CAM supercell at one k-point, with the atoms held where r²SCAN+rVV10 left them after a search in PBEsol, and corrected for its size", "program": "VASP 6.6.1, with our DFT code for the band gap and the permittivities, and pydefect 0.10.1 for the correction"}, "notes": ["Charges from +2 to −2 were calculated, in a supercell of 48 atoms whose images lie 11.8 Å apart. There, at one mean-value k-point, away from Γ, VASP relaxed 16 defect structures with PBEsol, and then, with r²SCAN+rVV10, the best at each charge that the defect held. A relaxation stops, often at its first step in the second functional, once it is predicted to gain under 4 meV more in the first or 8 meV in the second, and that gain is counted. One that runs out of steps may have up to 50 meV left. The size correction (after Kumagai and Oba) uses a static permittivity of 10.8 to 10.9 by axis.", "An electron that might trap itself beside it wasn't sought. Only the nearest neighbours are listed, so longer bonds may be left out.", "The remaining notes are on the crystal's structure and ground state.", "The gap in r²SCAN+rVV10 is typically 20 to 30% too narrow, by our tests.", "With spin–orbit coupling a gap in r²SCAN+rVV10 is usually too narrow, so it needn't be nearer the real one than the gap without."], "structure": {"cell": {"a": 4.442, "c": 21.86}, "sites": [["Sr", "3a", 0, 0, 0], ["Ca", "3a", 0, 0, 0.4895], ["Te", "3a", 0, 0, 0.2401], ["Se", "3a", 0, 0, 0.7486]], "relaxed_in": "r²SCAN+rVV10", "starting_structure": "a calculated one from the Alexandria database"}, "values": {"host_band_gap_eV": 2.91, "stable_charges": [0], "transition_levels": []}, "ground_state": {"method": "r²SCAN+rVV10", "program": "our DFT code", "energy_above_hull_meV_per_atom": 42, "magnetic_order": "none"}, "notes_on_the_results": {"notes": ["VASP then ran DD-RSH-CAM on one of the defect's structures and on the perfect cell, with the atoms held. Those are the states that were stable in r²SCAN or might become so, and the hybrid hasn't tested any other charge. The valence-band top is the perfect cell's highest level, moved by r²SCAN's step from its k-point to the true top, and the gap of 2.9 eV is DD-RSH-CAM's by our DFT code. These values leave out spin–orbit coupling, which narrows the ground state's gap by 0.24 eV. DD-RSH-CAM's share of exact exchange falls from 100% at short range to 19% at long range, which is the inverse of the crystal's electronic permittivity, and is half way between at 0.4 Å.", "The defect is neutral at every Fermi level, with no level found in the gap. No positive state was found to be stable in the gap. No negative state was found to be stable in the gap.", "Counting from the valence-band top, the study from r²SCAN+rVV10's energies, in HSE06's gap of 2.4 eV, has no level in the gap.", "At a charge of 0, it has 3 Ca at 3.04 Å and 3 Sr at 3.18 Å, where Te had 3 Ca at 3.15 Å and 3 Sr at 3.28 Å."], "on_the_method": {"known_error": "This sort of defect wasn't checked systematically, but donors' levels deeper than 0.1 eV were 0.4 eV from measured ones on average, and anion vacancies' 0.2 eV."}}, "run_times": {"this_property": ["Our DFT code, r²SCAN DFPT permittivity and Born charges with their ground state (4 atoms, 108 k-points, further k-points of its own for the field's response): 37 s on 4 vCPUs (AMD EPYC).", "Our DFT code, RPA@r²SCAN dielectric matrix at one q-point with its ground state (4 atoms, 4 k-points, 1,118 empty bands, 150 eV screening cutoff): 5 s on 16 vCPUs (AMD EPYC).", "Our DFT code, DD-RSH-CAM single point (4 atoms, 108 k-points): 13 s on 16 vCPUs (AMD EPYC).", "Our DFT code, r²SCAN single point, 2 runs (4 atoms): 6 s (108 k-points) and 10 s (338 k-points) on 4 vCPUs (AMD EPYC).", "Our DFT code, r²SCAN single point with band energies, 2 runs (4 atoms, 108 k-points): 8 s (bands at 8 k-points) and 13 s (bands at 69 k-points) on 4 vCPUs (AMD EPYC).", "Our DFT code, HSE06 single point (4 atoms, 108 k-points): 14 s on 16 vCPUs (AMD EPYC).", "Our DFT code, r²SCAN single point with band energies (4 atoms, 196 k-points, bands at 4 k-points): 7 s on 4 vCPUs (AMD EPYC).", "Our DFT code, r²SCAN DFPT Γ-point phonons, permittivity and Born charges with their ground state (4 atoms, 108 k-points, further k-points of its own for the field's response): 47 s on 4 vCPUs (AMD EPYC).", "pydefect, finite-size charge corrections, 19 runs: 1 to 3 s each on 4 vCPUs (AMD EPYC), summing to 41 s.", "Its runs, timed or not, include those on the perfect crystal, and the semilocal search for the defect's structures."]}}